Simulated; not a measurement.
{"molecule": "TaCl4(SMe)", "what": "The cross section and rate for the ionisation of tetrachloro(methanethiolato)tantalum by electrons, with its polarisability, in the gas", "formula": "CH3Cl4STa", "ligands": {"SMe": "methanethiolato"}, "about": "Each species is calculated as one molecule in vacuum, in its lowest form found. Molecules are chosen to fill series, and some have never been made.", "series": ["The ions of TaCl4X, in the gas"], "method": {"structure": "The lowest form found of the neutral, a singlet, from starts that the learned potential OrbMol-v2 proposed. It was relaxed in ωB97X-D3(BJ), in PySCF.", "cross_section": "The binary-encounter-Bethe (BEB) model of Kim and Rudd (Phys. Rev. A 50, 3954), a formula with no fitted constant, on the binding and kinetic energies of Hartree–Fock orbitals from PySCF 2.15.1. Those are in def2-TZVP. The level with the largest share (96%) of the orbital that ωB97X-D3(BJ)'s ion lacks is moved to ωB97M-V's vertical ionisation energy, as is any that lies above that, and the others keep Hartree–Fock's energies, which are often too deep. The rates depend strongly on those levels, so they're rougher than the peak. It's the total over all the ions that a collision gives, but leaves out excitation followed by autoionisation. Orbitals of like energies are listed together. Atoms beyond Ne have that basis uncontracted, and SBKJC core potentials, after Huo and Kim (Chem. Phys. Lett. 319, 576). Ionisation from those cores is left out.", "on_G₀W₀'s_levels": "The same sum, on ωB97X-D3(BJ)'s orbitals in that basis, with their binding energies from PySCF's G₀W₀ (density-fitted, by analytic continuation), and with no level moved. Each estimates a band of the photoelectron spectrum, without spin–orbit coupling, though beyond about 20 eV a real band often breaks up into satellites. Levels that DFT puts deeper than 40 eV only keep DFT's energies, and are marked so. A level's make-up is Löwdin's, in the free atoms' orbitals.", "dipole_and_polarisability": "ωB97M-V without its VV10 term, in PySCF, with all electrons in x2c-TZVPPall and diffuse functions. The polarisability is the electronic part alone, from the dipole in small static fields."}, "checks_against_measurements": ["On 1 measured peak cross section of a transition metal's compound, BEB on Hartree–Fock's levels is off by 0.30 Å² (2.0%), but that is too few to judge. BEB on G₀W₀'s levels is off by 9.7%.", "The rates, and the cross sections away from the peak, aren't checked.", "On 23 measured first photoelectron bands of transition metals' compounds (mostly closed shells), G₀W₀ is off by a mean of 0.25 eV (2.6%) and at most 0.7 eV, which passes the limit of 5% that was set beforehand. Their deeper levels aren't checked.", "On 16 measured polarisabilities (of hydrides, halides, three metallocenes and OsO4), ωB97M-V is off by a mean of 0.31 Å³ (3.6%), which passes the limit of 6% that was set beforehand, as do its trends. It had no case like this one, so this counts as unchecked."], "vertical_ionisation_energy_eV": {"ωB97M-V": 9.76, "PBE0-D3(BJ)": 9.61, "r²SCAN-D4": 9.53, "B2GP-PLYP-D3(BJ)": 9.74, "CCSD(T)": 9.84}, "Hartree–Fock_orbitals_[binding_eV,kinetic_eV,electrons]": [[10.7, 21.1, 2, "moved to the ionisation energy"], [11.6, 24.3, 2], [12.3, 25.4, 4], [12.7, 24.9, 4], [13.5, 26.2, 2], [13.7, 22.1, 2], [14.3, 22.7, 4], [15.0, 21.4, 2], [15.2, 25.2, 4], [15.6, 26.8, 2], [16.1, 23.6, 2], [16.9, 24.6, 4], [23.8, 24.0, 2], [28.7, 23.8, 2], [29.7, 16.1, 6], [30.5, 14.4, 2], [53.4, 46.6, 6], [92.5, 36.2, 2], [306.9, 435.9, 2]], "BEB_cross_section_Å²": {"10 eV": 0.0409, "12 eV": 0.439, "15 eV": 2.4, "20 eV": 7.74, "30 eV": 14.9, "50 eV": 20.6, "70 eV": 21.6, "100 eV": 20.9, "200 eV": 16.3, "500 eV": 9.39, "1000 eV": 5.65}, "its_peak": {"eV": 72, "Å²": 21.6}, "BEB_rate_coefficient_for_Maxwellian_electrons_m³_per_s": {"kT = 2 eV": {"value": 3.8e-16, "with_the_methods'_highest_and_lowest_ionisation_energies": [3.7e-16, 4.1e-16]}, "kT = 3 eV": {"value": 3.6e-15, "with_the_methods'_highest_and_lowest_ionisation_energies": [3.6e-15, 3.7e-15]}, "kT = 5 eV": {"value": 2.6e-14, "with_the_methods'_highest_and_lowest_ionisation_energies": [2.6e-14, 2.7e-14]}, "kT = 10 eV": {"value": 1.5e-13, "with_the_methods'_highest_and_lowest_ionisation_energies": [1.5e-13, 1.5e-13]}}, "on_G₀W₀'s_levels": {"G₀W₀_levels_[binding_eV,kinetic_eV,electrons,make-up]": [[10.0, 21.9, 2, "71% S 3p"], [10.8, 24.9, 2, "60% S 3p, 21% Cl 3p"], [11.4, 25.8, 4, "97% Cl 3p"], [11.7, 25.1, 4, "92% Cl 3p"], [12.4, 26.8, 2, "71% Cl 3p"], [12.6, 22.4, 2, "90% Cl 3p"], [13.1, 23.0, 4, "81% Cl 3p"], [13.7, 24.4, 4, "74% Cl 3p, 22% Ta 5d"], [14.1, 25.8, 4, "50% Cl 3p"], [14.7, 23.8, 2, "72% Cl 3p"], [15.6, 24.6, 4, "52% C 2p, 29% H 1s"], [20.6, 25.3, 2, "37% S 3s"], [24.6, 23.3, 2, "33% S 3s, 31% C 2s"], [24.8, 16.2, 6, "91% Cl 3s"], [25.5, 14.4, 2, "79% Cl 3s"], [48.0, 46.5, 6, "98% Ta 5p", "DFT's"], [82.6, 36.6, 2, "98% Ta 5s", "DFT's"], [280.8, 435.5, 2, "99% C 1s", "DFT's"]], "BEB_cross_section_Å²": {"10 eV": 0.000622, "12 eV": 0.674, "15 eV": 3.86, "20 eV": 10.2, "30 eV": 18.3, "50 eV": 24.3, "70 eV": 25.1, "100 eV": 23.9, "200 eV": 18.4, "500 eV": 10.5, "1000 eV": 6.29}, "its_peak": {"eV": 68, "Å²": 25.1}, "BEB_rate_coefficient_for_Maxwellian_electrons_m³_per_s": {"kT = 2 eV": 5.5e-16, "kT = 3 eV": 5.1e-15, "kT = 5 eV": 3.5e-14, "kT = 10 eV": 1.8e-13}, "agreement": "Its first level, at 10.00 eV, is 2% above ωB97M-V's vertical ionisation energy. Its peak is 16% above that on Hartree–Fock's levels, and its rate at kT = 3 eV is 40% above theirs."}, "in_ωB97M-V": {"dipole_moment_D": 2.1, "mean_polarisability_Å³": 20.4}, "atoms_in_ωB97X-D3(BJ)_Å": "Ta 0.000 0.000 0.000; Cl -1.202 1.484 1.243; Cl 1.022 0.638 -1.933; Cl -1.881 -0.724 -1.124; Cl 1.913 0.424 1.227; C 1.501 -2.599 1.737; S 0.092 -2.240 0.656; H 1.434 -3.661 1.973; H 2.437 -2.393 1.225; H 1.440 -2.014 2.652", "run_times": ["ωB97X-D3(BJ) relaxations of a neutral species, with its vibrations, and its single points in four functionals and with spin–orbit coupling, and its ions at that structure, its Hartree–Fock orbitals and its dipole in small fields, in PySCF (10 atoms): 1,241 s on 8 vCPUs (AMD EPYC).", "ωB97X-D3(BJ) single points of a neutral and its cation, with the neutral's Hartree–Fock orbitals and G0W0 levels, in PySCF (10 atoms): 241 s on 8 vCPUs (AMD EPYC)."]}